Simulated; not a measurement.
{"formula": "Ag6ZnIn3", "space_group": "P2_1/m", "property": "plasma frequency and Fermi velocity", "method": {"name": "r²SCAN", "program": "The DFT code and BoltzTraP2 26.3.1", "known_error": "In our tests on 28 metals, its plasma frequencies missed the measured ones by 13% in the median and were mostly too high, most of all in the magnets Fe and FeSn, at 1.7 and 2.6 times the measured."}, "notes": ["BoltzTraP2 interpolated the bands from 9246 irreducible k-points. The sums over the Fermi surface are at 300 K, without spin–orbit coupling. The plasma frequency is Drude's, unscreened. All electrons are taken to have one mean free path λ, which isn't calculated. Correlations that make electrons heavier are left out."], "values": {"plasma_frequency_eV": 6.76, "rms_fermi_velocity_1e5_m_per_s": 11.2, "resistivity_times_mean_free_path_1e-16_ohm_m2": 12.4, "lowest_plasma_frequency_eV": 6.4, "highest_plasma_frequency_eV": 7.25, "resistivity_times_mean_free_path_along_best_axis_1e-16_ohm_m2": 11.0, "resistivity_times_mean_free_path_along_worst_axis_1e-16_ohm_m2": 13.5}, "structure": {"cell": {"a": 8.049, "b": 4.702, "c": 10.485, "beta": 110.57}, "sites": [["Ag", "2e", 0.0024, 0.25, 0.1696], ["Ag", "2e", 0.2257, 0.25, 0.4706], ["Ag", "2e", 0.3997, 0.25, 0.2805], ["Ag", "2e", 0.6045, 0.25, 0.0692], ["Ag", "2e", 0.7979, 0.25, 0.8602], ["Ag", "2e", 0.9753, 0.25, 0.6655], ["Zn", "2e", 0.5992, 0.25, 0.5638], ["In", "2e", 0.1947, 0.25, 0.9728], ["In", "2e", 0.4155, 0.25, 0.7703], ["In", "2e", 0.8254, 0.25, 0.3733]], "relaxed_in": "r²SCAN", "starting_structure": "a calculated one from the Alexandria database"}, "ground_state": {"method": "r²SCAN", "program": "dft", "energy_above_hull_meV_per_atom": 27, "magnetic_order": "none"}, "notes_on_the_results": {"notes": ["The plasma frequency is 7.25 eV along b, 6.60 at 4° from [10−1] and 6.40 at 12° from [101], with a root mean square of 6.76. On their own k-mesh, these sums have 0.26 states per eV and atom at the Fermi level.", "The resistivity times λ is 11.0 × 10⁻¹⁶ Ω m² along b, 13.1 at 8° from [10−1] and 13.5 at 8° from [101], with a harmonic mean of 12.4."]}, "run_times": {"this_property": ["r²SCAN single point with band energies, 34 runs (20 atoms, 120 k-points): from 31 s (bands at 63 k-points) to 3.5 min (bands at 544 k-points) on 16 vCPUs, summing to 57 min.", "BoltzTraP2, band interpolation and Boltzmann transport, 4 runs (20 atoms, 9 bands): from 9 s (63 irreducible k-points) to 17 s (1,163 irreducible k-points) on 4 vCPUs, summing to 47 s.", "BoltzTraP2, band interpolation and Boltzmann transport, 2 runs (20 atoms, 9 bands): 36 s (3,304 irreducible k-points) and 4.2 min (9,246 irreducible k-points) on 32 vCPUs (AMD EPYC).", "Together these used 18 vCPU-hours."]}}